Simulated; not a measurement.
{"series": "Core levels after adsorption of GaEt3 on the close-packed faces of bare metals", "what_changes": "the metal", "about": "These values are gathered from the members' own records, and the series may have further members that aren't given here. A pair of members is compared in the methods that have both. The methods disagree on it if two put it in opposite orders, each by more than any stated margin, and it's otherwise too close to tell if one is within that margin. Signs are counted likewise. A percentage is null where the mean size is within the margin. Agreement between methods doesn't show that they're right.", "quantities": [{"quantity": "Ga 2p3/2 binding energy from the Fermi level, in eV", "methods_and_checks": ["Plane-wave PAW DFT in VASP 6.6.1, as the difference of total energies with and without a core hole, corrected on a surface for the hole's periodic images. Each functional takes the same structure, which r²SCAN+rVV10 in our DFT code relaxed, mostly from a learned potential's proposal. Each element's binding energies are tied to one measured line, so the functionals' agreement on their size shows little, and it's their changes between members that test them. The runs have a frozen core, and on our test molecules r²SCAN's 2p shifts of Al, Si, P and S were on average 6 to 7% larger than all-electron PySCF's, by up to 0.6 eV, and some metals' were off by as large a share or more. A small shift whose initial- and final-state parts nearly cancel can be off by a larger one. A member with unlike atoms of an element gives the sort that its note names. Unless the quantity names an element, that atom can be of another element from one member to the next, as the one that binds comes first. Outside metals each face has its own zero, its vacuum level, so a change of binding energy between faces includes that of their potentials, and spectra wouldn't show it as it stands. Members can differ in their site and coverage, and their own records have the known errors."], "members": [{"member": "bare Co(0001)", "note": "2p3/2 of Ga in GaEt3, bonded to 3 C, and to 3 Co of the surface; its sort is unchecked against measurements", "r²SCAN": 1115.63, "RPBE": 1115.65, "PBEsol": 1115.59}, {"member": "bare Cu(111)", "note": "2p3/2 of Ga in GaEt3, bonded to 3 C, and to 3 Cu of the surface; its sort is unchecked against measurements", "r²SCAN": 1115.54, "RPBE": 1115.54, "PBEsol": 1115.49}, {"member": "bare Mo(110)", "note": "2p3/2 of Ga in GaEt3, bonded to 3 C, and to 3 Mo of the surface; its sort is unchecked against measurements", "r²SCAN": 1116.01, "RPBE": 1115.99, "PBEsol": 1115.95}, {"member": "bare Ru(0001)", "note": "2p3/2 of Ga in GaEt3, bonded to 3 C, and to 3 Ru of the surface; its sort is unchecked against measurements", "r²SCAN": 1115.99, "RPBE": 1115.97, "PBEsol": 1115.91}, {"member": "bare Rh(111)", "note": "2p3/2 of Ga in GaEt3 (which has no bond to the surface), bonded to 3 C; its own record has a doubt; its sort is unchecked against measurements", "r²SCAN": 1117.11, "RPBE": 1117.01, "PBEsol": 1116.92}, {"member": "bare W(110)", "note": "2p3/2 of Ga in GaEt3, bonded to 3 C, and to 3 W of the surface; its sort is unchecked against measurements", "r²SCAN": 1115.96, "RPBE": 1115.96, "PBEsol": 1115.93}], "agreement": {"margin": 0.1, "all methods": {"on_each_member's_sign": {"agree": 6, "disagree": 0}, "on_each_pair's_order": {"agree": 11, "disagree": 0, "too_close_to_tell": 4}}, "RPBE against r²SCAN": {"on_each_member's_sign": {"agree": 6, "disagree": 0}, "on_each_pair's_order": {"agree": 11, "disagree": 0, "too_close_to_tell": 4}, "mean_difference": -0.02, "mean_absolute_difference_as_percent_of_the_mean_size": 0.0, "mean_absolute_difference_in_changes_between_members_as_percent_of_their_mean_size": 7.5}, "PBEsol against r²SCAN": {"on_each_member's_sign": {"agree": 6, "disagree": 0}, "on_each_pair's_order": {"agree": 11, "disagree": 0, "too_close_to_tell": 4}, "mean_difference": -0.075, "mean_absolute_difference_as_percent_of_the_mean_size": 0.0, "mean_absolute_difference_in_changes_between_members_as_percent_of_their_mean_size": 10.3}}}, {"quantity": "shift from free GaEt3's Ga bonded to 3 C, in eV", "methods_and_checks": ["Plane-wave PAW DFT in VASP 6.6.1, as the difference of total energies with and without a core hole, corrected on a surface for the hole's periodic images. Each functional takes the same structure, which r²SCAN+rVV10 in our DFT code relaxed, mostly from a learned potential's proposal. Each element's binding energies are tied to one measured line, so the functionals' agreement on their size shows little, and it's their changes between members that test them. The runs have a frozen core, and on our test molecules r²SCAN's 2p shifts of Al, Si, P and S were on average 6 to 7% larger than all-electron PySCF's, by up to 0.6 eV, and some metals' were off by as large a share or more. A small shift whose initial- and final-state parts nearly cancel can be off by a larger one. A member with unlike atoms of an element gives the sort that its note names. Unless the quantity names an element, that atom can be of another element from one member to the next, as the one that binds comes first. Outside metals each face has its own zero, its vacuum level, so a change of binding energy between faces includes that of their potentials, and spectra wouldn't show it as it stands. Members can differ in their site and coverage, and their own records have the known errors."], "members": [{"member": "bare Co(0001)", "note": "2p3/2 of Ga in GaEt3, bonded to 3 C, and to 3 Co of the surface; counted from free GaEt3's Ga bonded to 3 C; its sort is unchecked against measurements", "r²SCAN": -2.11, "RPBE": -2.18, "PBEsol": -1.97}, {"member": "bare Cu(111)", "note": "2p3/2 of Ga in GaEt3, bonded to 3 C, and to 3 Cu of the surface; counted from free GaEt3's Ga bonded to 3 C; its sort is unchecked against measurements", "r²SCAN": -2.38, "RPBE": -2.46, "PBEsol": -2.25}, {"member": "bare Mo(110)", "note": "2p3/2 of Ga in GaEt3, bonded to 3 C, and to 3 Mo of the surface; counted from free GaEt3's Ga bonded to 3 C; its sort is unchecked against measurements", "r²SCAN": -2.12, "RPBE": -2.17, "PBEsol": -1.97}, {"member": "bare Ru(0001)", "note": "2p3/2 of Ga in GaEt3, bonded to 3 C, and to 3 Ru of the surface; counted from free GaEt3's Ga bonded to 3 C; its sort is unchecked against measurements", "r²SCAN": -1.72, "RPBE": -1.78, "PBEsol": -1.57}, {"member": "bare Rh(111)", "note": "2p3/2 of Ga in GaEt3 (which has no bond to the surface), bonded to 3 C; counted from free GaEt3's Ga bonded to 3 C; its own record has a doubt; its sort is unchecked against measurements", "r²SCAN": -0.51, "RPBE": -0.63, "PBEsol": -0.46}, {"member": "bare W(110)", "note": "2p3/2 of Ga in GaEt3, bonded to 3 C, and to 3 W of the surface; counted from free GaEt3's Ga bonded to 3 C; its sort is unchecked against measurements", "r²SCAN": -1.89, "RPBE": -1.97, "PBEsol": -1.81}], "agreement": {"margin": 0.1, "all methods": {"on_each_member's_sign": {"agree": 6, "disagree": 0}, "on_each_pair's_order": {"agree": 14, "disagree": 0, "too_close_to_tell": 1}}, "RPBE against r²SCAN": {"on_each_member's_sign": {"agree": 6, "disagree": 0}, "on_each_pair's_order": {"agree": 14, "disagree": 0, "too_close_to_tell": 1}, "mean_difference": -0.0767, "mean_absolute_difference_as_percent_of_the_mean_size": 4.3, "mean_absolute_difference_in_changes_between_members_as_percent_of_their_mean_size": 3.9}, "PBEsol against r²SCAN": {"on_each_member's_sign": {"agree": 6, "disagree": 0}, "on_each_pair's_order": {"agree": 14, "disagree": 0, "too_close_to_tell": 1}, "mean_difference": 0.117, "mean_absolute_difference_as_percent_of_the_mean_size": 6.5, "mean_absolute_difference_in_changes_between_members_as_percent_of_their_mean_size": 6.7}}}, {"quantity": "C 1s binding energy from the Fermi level, in eV", "methods_and_checks": ["Plane-wave PAW DFT in VASP 6.6.1, as the difference of total energies with and without a core hole, corrected on a surface for the hole's periodic images. Each functional takes the same structure, which r²SCAN+rVV10 in our DFT code relaxed, mostly from a learned potential's proposal. Each element's binding energies are tied to one measured line, so the functionals' agreement on their size shows little, and it's their changes between members that test them. The runs have a frozen core, and on our test molecules r²SCAN's 2p shifts of Al, Si, P and S were on average 6 to 7% larger than all-electron PySCF's, by up to 0.6 eV, and some metals' were off by as large a share or more. A small shift whose initial- and final-state parts nearly cancel can be off by a larger one. A member with unlike atoms of an element gives the sort that its note names. Unless the quantity names an element, that atom can be of another element from one member to the next, as the one that binds comes first. Outside metals each face has its own zero, its vacuum level, so a change of binding energy between faces includes that of their potentials, and spectra wouldn't show it as it stands. Members can differ in their site and coverage, and their own records have the known errors."], "members": [{"member": "bare Co(0001)", "note": "1s of C in GaEt3, bonded to 2 H, C and Ga; the mean of 1 at 283.22 and 2 at 283.13 in r²SCAN; its sort is unchecked against measurements", "r²SCAN": 283.16, "RPBE": 283.24, "PBEsol": 283.29}, {"member": "bare Cu(111)", "note": "1s of C in GaEt3, bonded to 2 H, C and Ga; its sort is unchecked against measurements", "r²SCAN": 282.99, "RPBE": 283.05, "PBEsol": 283.08}, {"member": "bare Mo(110)", "note": "1s of C in GaEt3, bonded to 2 H, C and Ga, and to Mo of the surface; its sort is unchecked against measurements", "r²SCAN": 283.73, "RPBE": 283.77, "PBEsol": 283.84}, {"member": "bare Ru(0001)", "note": "1s of C in GaEt3, bonded to 2 H, C and Ga, and to Ru of the surface; its sort is unchecked against measurements", "r²SCAN": 283.51, "RPBE": 283.55, "PBEsol": 283.61}, {"member": "bare Rh(111)", "note": "1s of C in GaEt3 (which has no bond to the surface), bonded to 2 H, C and Ga; its own record has a doubt; its sort is unchecked against measurements", "r²SCAN": 283.59, "RPBE": 283.58, "PBEsol": 283.59}, {"member": "bare W(110)", "note": "1s of C in GaEt3, bonded to 2 H, C and Ga, and to W of the surface; its sort is unchecked against measurements", "r²SCAN": 283.63, "RPBE": 283.7, "PBEsol": 283.79}], "agreement": {"margin": 0.1, "all methods": {"on_each_member's_sign": {"agree": 6, "disagree": 0}, "on_each_pair's_order": {"agree": 12, "disagree": 0, "too_close_to_tell": 3}}, "RPBE against r²SCAN": {"on_each_member's_sign": {"agree": 6, "disagree": 0}, "on_each_pair's_order": {"agree": 12, "disagree": 0, "too_close_to_tell": 3}, "mean_difference": 0.0467, "mean_absolute_difference_as_percent_of_the_mean_size": 0.0, "mean_absolute_difference_in_changes_between_members_as_percent_of_their_mean_size": 10.8}, "PBEsol against r²SCAN": {"on_each_member's_sign": {"agree": 6, "disagree": 0}, "on_each_pair's_order": {"agree": 12, "disagree": 0, "too_close_to_tell": 3}, "mean_difference": 0.0983, "mean_absolute_difference_as_percent_of_the_mean_size": 0.0, "mean_absolute_difference_in_changes_between_members_as_percent_of_their_mean_size": 17.9}}}, {"quantity": "shift from free GaEt3's C bonded to 2 H, C and Ga, in eV", "methods_and_checks": ["Plane-wave PAW DFT in VASP 6.6.1, as the difference of total energies with and without a core hole, corrected on a surface for the hole's periodic images. Each functional takes the same structure, which r²SCAN+rVV10 in our DFT code relaxed, mostly from a learned potential's proposal. Each element's binding energies are tied to one measured line, so the functionals' agreement on their size shows little, and it's their changes between members that test them. The runs have a frozen core, and on our test molecules r²SCAN's 2p shifts of Al, Si, P and S were on average 6 to 7% larger than all-electron PySCF's, by up to 0.6 eV, and some metals' were off by as large a share or more. A small shift whose initial- and final-state parts nearly cancel can be off by a larger one. A member with unlike atoms of an element gives the sort that its note names. Unless the quantity names an element, that atom can be of another element from one member to the next, as the one that binds comes first. Outside metals each face has its own zero, its vacuum level, so a change of binding energy between faces includes that of their potentials, and spectra wouldn't show it as it stands. Members can differ in their site and coverage, and their own records have the known errors."], "members": [{"member": "bare Co(0001)", "note": "1s of C in GaEt3, bonded to 2 H, C and Ga; the mean of 1 at -1.25 and 2 at -1.34 in r²SCAN; counted from free GaEt3's C bonded to 2 H, C and Ga; its sort is unchecked against measurements", "r²SCAN": -1.31, "RPBE": -1.42, "PBEsol": -1.22}, {"member": "bare Cu(111)", "note": "1s of C in GaEt3, bonded to 2 H, C and Ga; counted from free GaEt3's C bonded to 2 H, C and Ga; its sort is unchecked against measurements", "r²SCAN": -1.65, "RPBE": -1.79, "PBEsol": -1.61}, {"member": "bare Mo(110)", "note": "1s of C in GaEt3, bonded to 2 H, C and Ga, and to Mo of the surface; counted from free GaEt3's C bonded to 2 H, C and Ga; its sort is unchecked against measurements", "r²SCAN": -1.12, "RPBE": -1.24, "PBEsol": -1.03}, {"member": "bare Ru(0001)", "note": "1s of C in GaEt3, bonded to 2 H, C and Ga, and to Ru of the surface; counted from free GaEt3's C bonded to 2 H, C and Ga; its sort is unchecked against measurements", "r²SCAN": -0.92, "RPBE": -1.03, "PBEsol": -0.83}, {"member": "bare Rh(111)", "note": "1s of C in GaEt3 (which has no bond to the surface), bonded to 2 H, C and Ga; counted from free GaEt3's C bonded to 2 H, C and Ga; its own record has a doubt; its sort is unchecked against measurements", "r²SCAN": -0.76, "RPBE": -0.89, "PBEsol": -0.73}, {"member": "bare W(110)", "note": "1s of C in GaEt3, bonded to 2 H, C and Ga, and to W of the surface; counted from free GaEt3's C bonded to 2 H, C and Ga; its sort is unchecked against measurements", "r²SCAN": -0.94, "RPBE": -1.06, "PBEsol": -0.9}], "agreement": {"margin": 0.1, "all methods": {"on_each_member's_sign": {"agree": 6, "disagree": 0}, "on_each_pair's_order": {"agree": 13, "disagree": 0, "too_close_to_tell": 2}}, "RPBE against r²SCAN": {"on_each_member's_sign": {"agree": 6, "disagree": 0}, "on_each_pair's_order": {"agree": 14, "disagree": 0, "too_close_to_tell": 1}, "mean_difference": -0.122, "mean_absolute_difference_as_percent_of_the_mean_size": 10.9, "mean_absolute_difference_in_changes_between_members_as_percent_of_their_mean_size": 3.6}, "PBEsol against r²SCAN": {"on_each_member's_sign": {"agree": 6, "disagree": 0}, "on_each_pair's_order": {"agree": 13, "disagree": 0, "too_close_to_tell": 2}, "mean_difference": 0.0633, "mean_absolute_difference_as_percent_of_the_mean_size": 5.7, "mean_absolute_difference_in_changes_between_members_as_percent_of_their_mean_size": 8.6}}}, {"quantity": "shift from free GaEt3's C bonded to 3 H and C, in eV", "methods_and_checks": ["Plane-wave PAW DFT in VASP 6.6.1, as the difference of total energies with and without a core hole, corrected on a surface for the hole's periodic images. Each functional takes the same structure, which r²SCAN+rVV10 in our DFT code relaxed, mostly from a learned potential's proposal. Each element's binding energies are tied to one measured line, so the functionals' agreement on their size shows little, and it's their changes between members that test them. The runs have a frozen core, and on our test molecules r²SCAN's 2p shifts of Al, Si, P and S were on average 6 to 7% larger than all-electron PySCF's, by up to 0.6 eV, and some metals' were off by as large a share or more. A small shift whose initial- and final-state parts nearly cancel can be off by a larger one. A member with unlike atoms of an element gives the sort that its note names. Unless the quantity names an element, that atom can be of another element from one member to the next, as the one that binds comes first. Outside metals each face has its own zero, its vacuum level, so a change of binding energy between faces includes that of their potentials, and spectra wouldn't show it as it stands. Members can differ in their site and coverage, and their own records have the known errors."], "members": [{"member": "bare Co(0001)", "note": "1s of C in GaEt3, bonded to 3 H and C; counted from free GaEt3's C bonded to 3 H and C; its sort is unchecked against measurements", "r²SCAN": -1.12, "RPBE": -1.25, "PBEsol": -1.08}, {"member": "bare Cu(111)", "note": "1s of C in GaEt3, bonded to 3 H and C; counted from free GaEt3's C bonded to 3 H and C; its sort is unchecked against measurements", "r²SCAN": -1.51, "RPBE": -1.67, "PBEsol": -1.5}, {"member": "bare Mo(110)", "note": "1s of C in GaEt3, bonded to 3 H and C; counted from free GaEt3's C bonded to 3 H and C; its sort is unchecked against measurements", "r²SCAN": -1.06, "RPBE": -1.19, "PBEsol": -1.04}, {"member": "bare Ru(0001)", "note": "1s of C in GaEt3, bonded to 3 H and C; counted from free GaEt3's C bonded to 3 H and C; its sort is unchecked against measurements", "r²SCAN": -0.84, "RPBE": -0.96, "PBEsol": -0.8}, {"member": "bare Rh(111)", "note": "1s of C in GaEt3 (which has no bond to the surface), bonded to 3 H and C; counted from free GaEt3's C bonded to 3 H and C; its own record has a doubt; its sort is unchecked against measurements", "r²SCAN": -0.77, "RPBE": -0.89, "PBEsol": -0.77}, {"member": "bare W(110)", "note": "1s of C in GaEt3, bonded to 3 H and C; counted from free GaEt3's C bonded to 3 H and C; its sort is unchecked against measurements", "r²SCAN": -0.88, "RPBE": -1.03, "PBEsol": -0.91}], "agreement": {"margin": 0.1, "all methods": {"on_each_member's_sign": {"agree": 6, "disagree": 0}, "on_each_pair's_order": {"agree": 12, "disagree": 0, "too_close_to_tell": 3}}, "RPBE against r²SCAN": {"on_each_member's_sign": {"agree": 6, "disagree": 0}, "on_each_pair's_order": {"agree": 12, "disagree": 0, "too_close_to_tell": 3}, "mean_difference": -0.135, "mean_absolute_difference_as_percent_of_the_mean_size": 13.1, "mean_absolute_difference_in_changes_between_members_as_percent_of_their_mean_size": 6.1}, "PBEsol against r²SCAN": {"on_each_member's_sign": {"agree": 6, "disagree": 0}, "on_each_pair's_order": {"agree": 12, "disagree": 0, "too_close_to_tell": 3}, "mean_difference": 0.0133, "mean_absolute_difference_as_percent_of_the_mean_size": 2.3, "mean_absolute_difference_in_changes_between_members_as_percent_of_their_mean_size": 10.2}}}, {"quantity": "shift from the substrate's own line, of a surface atom that the species has changed, in eV", "methods_and_checks": ["Plane-wave PAW DFT in VASP 6.6.1, as the difference of total energies with and without a core hole, corrected on a surface for the hole's periodic images. Each functional takes the same structure, which r²SCAN+rVV10 in our DFT code relaxed, mostly from a learned potential's proposal. Each element's binding energies are tied to one measured line, so the functionals' agreement on their size shows little, and it's their changes between members that test them. The runs have a frozen core, and on our test molecules r²SCAN's 2p shifts of Al, Si, P and S were on average 6 to 7% larger than all-electron PySCF's, by up to 0.6 eV, and some metals' were off by as large a share or more. A small shift whose initial- and final-state parts nearly cancel can be off by a larger one. A member with unlike atoms of an element gives the sort that its note names. Unless the quantity names an element, that atom can be of another element from one member to the next, as the one that binds comes first. Outside metals each face has its own zero, its vacuum level, so a change of binding energy between faces includes that of their potentials, and spectra wouldn't show it as it stands. Members can differ in their site and coverage, and their own records have the known errors."], "members": [{"member": "bare Co(0001)", "note": "2p3/2 of surface Co bonded to 9 Co, and to Ga of the species; its own record has a doubt; its sort is unchecked against measurements", "r²SCAN": -0.12, "RPBE": -0.16, "PBEsol": -0.17}, {"member": "bare Cu(111)", "note": "2p3/2 of surface Cu bonded to 9 Cu, and to Ga of the species; its sort is unchecked against measurements", "r²SCAN": -0.16, "RPBE": -0.17, "PBEsol": -0.18}, {"member": "bare Mo(110)", "note": "3d5/2 of surface Mo bonded to H and 10 Mo, and to C and Ga of the species; its sort is unchecked against measurements", "r²SCAN": -0.08, "RPBE": -0.1, "PBEsol": -0.09}, {"member": "bare Ru(0001)", "note": "3d5/2 of surface Ru bonded to 9 Ru, and to C and Ga of the species; its sort is unchecked against measurements", "r²SCAN": -0.28, "RPBE": -0.27, "PBEsol": -0.24}, {"member": "bare W(110)", "note": "4f7/2 of surface W bonded to H and 10 W, and to C and Ga of the species; its sort is unchecked against measurements", "r²SCAN": -0.08, "RPBE": -0.08, "PBEsol": -0.06}], "agreement": {"margin": 0.1, "all methods": {"on_each_member's_sign": {"agree": 3, "disagree": 0, "too_close_to_tell": 2}, "on_each_pair's_order": {"agree": 2, "disagree": 0, "too_close_to_tell": 8}}, "RPBE against r²SCAN": {"on_each_member's_sign": {"agree": 3, "disagree": 0, "too_close_to_tell": 2}, "on_each_pair's_order": {"agree": 3, "disagree": 0, "too_close_to_tell": 7}, "mean_difference": -0.012, "mean_absolute_difference_as_percent_of_the_mean_size": 11.1, "mean_absolute_difference_in_changes_between_members_as_percent_of_their_mean_size": null}, "PBEsol against r²SCAN": {"on_each_member's_sign": {"agree": 3, "disagree": 0, "too_close_to_tell": 2}, "on_each_pair's_order": {"agree": 2, "disagree": 0, "too_close_to_tell": 8}, "mean_difference": -0.004, "mean_absolute_difference_as_percent_of_the_mean_size": 19.4, "mean_absolute_difference_in_changes_between_members_as_percent_of_their_mean_size": null}}}]}